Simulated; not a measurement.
{"formula": "Y2CoZn2", "space_group": "C2/m", "property": "orbital make-up of the electronic states", "method": {"name": "r²SCAN, with Löwdin's projections of the states", "program": "our DFT code", "known_error": "In our tests on 61 crystals, our DFT code and VASP agreed within 0.05 eV on a centre and 1 point on a share nine times in ten, but another choice of orbitals often changes a share by 10 to 60% of itself, and typically moves a centre by 0.1 eV, or by 0.3 for an early metal's d and 0.7 for a metal's p."}, "notes": ["Our DFT code projects the states on free atoms' orbitals, made orthogonal by Löwdin's method, and our own script averages over energy, so counts and shares are approximate.", "A shell's centre is the mean energy of the middle 80% of its filled states, over all its element's atoms, and its marks are the means around their 10% and 90% points. Its count includes its share of the bonds, so a formally empty shell has one too.", "In our tests against measurement (in arXiv:1505.05245 and arXiv:2007.11150), r²SCAN put the d states of Zn and Cd 1.6 to 3.2 eV too high.", "Energies are from the Fermi level, and states are counted down to −12 eV, or −17 for Y 4d and Zn 3d. A shell may have gaps between its marks, so its centre is a mean and needn't be a level. Weight in a distant band can pull a mark far out, and the centre too.", "Densities of states are of both spins, and are converged to about 5%, except beside narrow peaks and in dips. Those at the Fermi level are averaged over about 0.1 eV, so beside a steep edge they take in its tail.", "The rest of the states lies in shells that aren't named, such as most elements' outer s, or in no orbital, as between the atoms. Most metals' empty p shells aren't projected on, so their neighbours' counts and shares take in part of that weight.", "The d shell of Y is wide enough to take in part of the neighbours' states, so its weight in the filled states and at the Fermi level can be too high.", "The remaining notes are on the crystal's structure and ground state.", "r²SCAN puts the magnetic metals Cr, Fe and Co too low in energy beside many of their compounds, so one that has been made can seem unstable, most of all where that element is among its competing phases.", "r²SCAN can give a metal moments that are too large, or that the real one lacks, and can choose the wrong order."], "caution": "The crystal's structure or ground state is in some doubt; see the notes after the results.", "values": {"filled_shells": {"Y 4d": {"electrons_per_atom": 2.4, "centre_eV": -1.76, "lower_mark_eV": -4.8, "upper_mark_eV": -0.3}, "Co 3d": {"electrons_per_atom": 7.9, "centre_eV": -1.89, "lower_mark_eV": -3.0, "upper_mark_eV": -0.8}, "Zn 3d": {"electrons_per_atom": 9.9, "centre_eV": -7.26, "lower_mark_eV": -7.5, "upper_mark_eV": -7.1}}, "states_at_the_fermi_level_per_eV_per_atom": 0.63, "mean_states_per_eV_per_atom_in_ranges_from_the_fermi_level": {"−1.5 to 0 eV": 0.91, "−0.3 to 0 eV": 0.65, "0 to 0.3 eV": 0.6, "0 to 1.5 eV": 0.76}, "shares_at_the_fermi_level_percent": {"Y 4d": 52, "Co 3d": 16, "Zn 3d": 1, "the rest": 31}, "states_at_the_fermi_level_per_eV_per_atom_of_its_element": {"Y 4d": 0.82, "Co 3d": 0.51, "Zn 3d": 0.01}}, "structure": {"cell": {"a": 10.661, "b": 3.694, "c": 11.043, "beta": 111.02}, "sites": [["Y", "4i", -0.0046, 0, 0.3338], ["Y", "4i", 0.1942, 0, 0.1237], ["Co", "4i", 0.3064, 0, 0.6841], ["Zn", "4i", 0.3177, 0, 0.4513], ["Zn", "4i", 0.4719, 0, 0.1068]], "relaxed_in": "r²SCAN", "starting_structure": "a calculated one from the Alexandria database"}, "ground_state": {"method": "r²SCAN", "program": "our DFT code", "energy_above_hull_meV_per_atom": 74, "magnetic_order": "antiferromagnetic", "kind_of_order_is_decided_in_this_method": false}, "notes_on_the_results": {"notes": ["Within 1.5 eV of the Fermi level the density of states, per eV and atom and averaged over about 0.1 eV, is highest (1.40) at −1.35 eV. It stays above half of that from −2.68 to −0.33 eV, which reaches beyond those 1.5 eV. Within 1.5 eV of the Fermi level it is lowest (0.57) at +0.15 eV.", "The remaining notes are on the crystal's structure and ground state.", "The crystal's relaxation moved far from the starting structure.", "The magnetic order is undecided, since the lowest states are too close to rank with confidence."]}, "run_times": {"this_property": ["Our DFT code, r²SCAN single point with density of states (20 atoms, 400 k-points, 2,268-point k-mesh for the density of states, spin-polarised): 11 min on 16 vCPUs (AMD EPYC)."]}}